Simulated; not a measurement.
{"formula": "HfCrFeAl", "space_group": "F-43m", "property": "orbital make-up of the electronic states", "method": {"name": "r²SCAN, with Löwdin's projections of the states", "program": "our DFT code", "known_error": "In our tests on 61 crystals, our DFT code and VASP agreed within 0.05 eV on a centre and 1 point on a share nine times in ten, but another choice of orbitals often changes a share by 10 to 60% of itself, and typically moves a centre by 0.1 eV, or by 0.3 for an early metal's d and 0.7 for a metal's p."}, "notes": ["Our DFT code projects the states on free atoms' orbitals, made orthogonal by Löwdin's method, and our own script averages over energy, so counts and shares are approximate.", "A shell's centre is the mean energy of the middle 80% of its filled states, over all its element's atoms, and its marks are the means around their 10% and 90% points. Its count includes its share of the bonds, so a formally empty shell has one too.", "The shares of the highest filled and the lowest empty state are means over any states that are degenerate with them. Those within 0.3 eV can differ, since a flatter band nearby can outweigh that state.", "The rest of the states lies in shells that aren't named, such as most elements' outer s, or in no orbital, as between the atoms. Most metals' empty p shells aren't projected on, so their neighbours' counts and shares take in part of that weight.", "These states are calculated without spin–orbit coupling, which would split Hf 5d.", "The remaining notes are on the crystal's structure and ground state.", "r²SCAN puts the magnetic metals Cr, Fe and Co too low in energy beside many of their compounds, so one that has been made can seem unstable, most of all where that element is among its competing phases.", "In an intermetallic compound, boride, carbide or silicide of a transition metal, the gap in r²SCAN can be too wide as well as too narrow.", "r²SCAN can choose the wrong magnetic order, or give one to a crystal that really has none."], "values": {"filled_shells": {"Hf 5d": {"electrons_per_atom": 3.3, "centre_eV": -2.21, "lower_mark_eV": -4.9, "upper_mark_eV": -0.6}, "Cr 3d": {"electrons_per_atom": 5.0, "centre_eV": -2.31, "lower_mark_eV": -3.9, "upper_mark_eV": -1.0}, "Fe 3d": {"electrons_per_atom": 7.0, "centre_eV": -1.3, "lower_mark_eV": -2.8, "upper_mark_eV": -0.6}, "Al 3p": {"electrons_per_atom": 2.5, "centre_eV": -2.77, "lower_mark_eV": -5.2, "upper_mark_eV": -0.8}}, "shares_within_0.3_eV_of_the_valence_band_top_percent": {"Fe 3d": 40, "Hf 5d": 34, "Cr 3d": 15, "Al 3p": 3, "the rest": 8}, "shares_within_0.3_eV_of_the_conduction_band_bottom_percent": {"Cr 3d": 48, "Fe 3d": 23, "Hf 5d": 17, "Al 3p": 4, "the rest": 10}, "shares_of_the_highest_filled_state_percent": {"Hf 5d": 46, "Fe 3d": 29, "Cr 3d": 14, "the rest": 10}, "shares_of_the_lowest_empty_state_percent": {"Cr 3d": 57, "Hf 5d": 22, "Fe 3d": 5, "Al 3p": 3, "the rest": 13}, "other_spins_edge_below_the_valence_band_top_eV": 0.51, "other_spins_edge_above_the_conduction_band_bottom_eV": 0.06, "top_and_bottom_have_opposite_spins": true}, "structure": {"cell": {"a": 6.174}, "sites": [["Hf", "4a", 0, 0, 0], ["Cr", "4c", 0.25, 0.25, 0.25], ["Fe", "4d", 0.75, 0.75, 0.75], ["Al", "4b", 0.5, 0.5, 0.5]], "relaxed_in": "r²SCAN", "starting_structure": "a calculated one from the Open Quantum Materials Database"}, "ground_state": {"method": "r²SCAN", "program": "our DFT code", "energy_above_hull_meV_per_atom": 84, "magnetic_order": "ferrimagnetic"}, "notes_on_the_results": {"notes": ["Energies are from the valence-band top, and states are counted down to −12 eV, or −17 for Hf 5d, Cr 3d and Al 3p. A shell may have gaps between its marks, so its centre is a mean and needn't be a level. Weight in a distant band can pull a mark far out, and the centre too."]}, "run_times": {"this_property": ["Our DFT code, r²SCAN single point with density of states (4 atoms, 8×8×8 k-mesh, 16×16×16 k-mesh for the density of states, spin-polarised): 51 s on 4 vCPUs (Intel Xeon)."]}}